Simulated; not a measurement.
{"formula": "Ba2MgFe2B2P4O18", "space_group": "P1", "property": "band gap and magnetic moments under pressure", "method": {"name": "r²SCAN+U (U = 2.5 eV on Fe), from cells of slightly less and more volume with the shape and atoms relaxed, at 0 K", "program": "dft", "known_error": "In our tests of r²SCAN on nine mostly stiff crystals without moments, the gap's dE/d ln V was on average 1.0 eV from the measured one and its dE/dP 7 meV per GPa, though a soft crystal's error per GPa can be many times that, and those tests say nothing of a magnet's slopes."}, "notes": ["The remaining notes are on the crystal's structure and ground state.", "In our tests on oxides, the gap in r²SCAN with a U missed measured ones by 0.5 eV on average, and was about as often too wide as too narrow.", "r²SCAN+U can choose the wrong magnetic order, or give one to a crystal that really has none."], "caution": "Some of these results are doubtful; see the notes after them.", "structure": {"cell": {"a": 5.329, "b": 8.154, "c": 8.214, "alpha": 89.59, "beta": 87.66, "gamma": 80.48}, "sites": [["Ba", "1a", 0, 0, 0], ["Ba", "1a", 0.4444, 0.2388, 0.6248], ["Mg", "1a", 0.4607, 0.3186, 0.102], ["Fe", "1a", 0.2207, 0.6213, 0.3102], ["Fe", "1a", 0.9804, 0.9219, 0.52], ["B", "1a", 0.6078, 0.6641, 0.0547], ["B", "1a", 0.8362, 0.5755, 0.5726], ["P", "1a", 0.4982, 0.9347, 0.2516], ["P", "1a", 0.5194, 0.8225, 0.7483], ["P", "1a", 0.9257, 0.4184, 0.8805], ["P", "1a", 0.9403, 0.3085, 0.3673], ["O", "1a", 0.174, 0.3156, 0.9337], ["O", "1a", 0.1976, 0.3664, 0.3227], ["O", "1a", 0.2402, 0.8741, 0.2873], ["O", "1a", 0.274, 0.9292, 0.6962], ["O", "1a", 0.4566, 0.5595, 0.1284], ["O", "1a", 0.4553, 0.0712, 0.1212], ["O", "1a", 0.4573, 0.7682, 0.9256], ["O", "1a", 0.5909, 0.6614, 0.6452], ["O", "1a", 0.6142, 0.987, 0.4029], ["O", "1a", 0.6896, 0.7868, 0.1701], ["O", "1a", 0.7108, 0.3147, 0.889], ["O", "1a", 0.7354, 0.9251, 0.7432], ["O", "1a", 0.7555, 0.4555, 0.455], ["O", "1a", 0.8093, 0.2576, 0.2219], ["O", "1a", 0.855, 0.5811, 0.9803], ["O", "1a", 0.9844, 0.4689, 0.701], ["O", "1a", 0.9907, 0.1713, 0.4977], ["O", "1a", 0.9929, 0.6785, 0.4988]], "relaxed_in": "r²SCAN+U (U = 2.5 eV on Fe)", "starting_structure": "a calculated one from the Materials Project"}, "values": {"gap_slope_with_pressure_meV_per_GPa": -22.5, "gap_slope_with_log_volume_eV": 2.1, "least_direct_gap_slope_with_log_volume_eV": null, "log_moment_slope_with_log_volume": 0.05, "hydrostatic_bulk_modulus_GPa": 93.6}, "ground_state": {"method": "r²SCAN+U", "program": "dft", "energy_above_hull_meV_per_atom": 10, "band_gap_eV": 3.19, "magnetic_order": "ferrimagnetic"}, "notes_on_the_results": {"notes": ["With 2% less and more volume (steps of 0.02 in ln V), and the shape and atoms relaxed, in the same magnetic order, the pressure changes by +1.95 and −1.79 GPa, which is a bulk modulus of 93.6 GPa. Each 1% of volume changes a by 0.46%, b by 0.22% and c by 0.32%, and the angles too.", "The r²SCAN+U gap changes by −39 meV when squeezed and by +45 meV when stretched, so dE/d ln V is 2.10 eV and dE/dP is −22.5 meV per GPa.", "The least direct gap changes by +9 meV when squeezed and by +5 meV when stretched. Those make no single slope. The squeezed side alone gives a dE/d ln V of −0.43 eV and the stretched side 0.23, and neither counts as a result.", "The integral of the spin density's size, which is 0.27 μB per atom, changes by −0.12% when squeezed and by +0.08% when stretched, so d ln m/d ln V is 0.05."]}, "run_times": {"this_property": ["r²SCAN+U relaxation in a fixed cell, 11 runs (29 atoms, 112 k-points, spin-polarised): from 2.3 min (3 steps) to 8.7 min (6 steps) on 16 vCPUs (AMD EPYC), summing to 66 min.", "r²SCAN+U single point with band energies, 3 runs (29 atoms, 112 k-points, bands at 69 k-points, spin-polarised): 90 s to 1.9 min each on 16 vCPUs (AMD EPYC), summing to 5.3 min.", "Together these used 19 vCPU-hours."]}}